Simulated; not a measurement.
{"property": "segregation of a dopant, solute or vacancy to a planar fault", "host": "Hf", "host_structure": "hcp", "fault": "I2 stacking fault on (0 0 0 1)", "guest": "Al on a site of Hf", "series": ["Guests on sites of Hf at the I2 stacking fault on (0 0 0 1) in hcp Hf"], "definition": "A segregation energy is that of the cell with the guest at a site, less that with it at the reference, 11.4 Å from the fault's middle. A negative one means that the fault binds the guest.", "method": "r²SCAN, with plane waves and PAW, in a fixed periodic cell of 120 sites, in which the faults lie 25 Å apart and the guest 11.1 Å from its images. The learned potential PET-MAD, which knows no charge, relaxed 12 starts, with the guest or its neighbours pushed off each site. r²SCAN relaxed every atom, from each ideal site, keeping each start's symmetry. The plane waves faded out smoothly about a cutoff of 330 eV, with Gaussian smearing of 0.2 eV, and energies are taken to zero width. It was relaxed on 3×3×1 k-points, and its energy is on 6×6×2. The DFT code's search for lower electronic states ran on each final structure, on the coarser mesh, and included magnetic ones. PBEsol and RPBE repeated the main sites as single points on r²SCAN's structures, at 300 and 300 eV. The structures were scaled by 0.989 for PBEsol and 1.012 for RPBE, which brings the pure host to that functional's own volume. There is no spin–orbit coupling, and no vibration or temperature. Neighbours are listed out to 3.81 Å, or to 1.22 times the nearest one's distance if that is more.", "known_errors": "No segregation energy has been checked directly. The changes that they imply in an intrinsic fault's energy missed their check against four measured alloys of Cu and Ag, with 5 to 10% of solute: all fell, as measured, but the median error was 75% (8 mJ/m²), and the three of Cu fell too far. Wider or longer cells, or denser k-meshes, moved the energies of ten substitutional solutes in nonmagnetic elemental metals by 0.005 eV (5%) on average, and at most by 0.02. Larger cells weren't tried in compounds. A search with three times the starts and no symmetry changed one of 13 cases drawn at random, none of them an interstitial, by over 0.01 eV. That was Ni in TiN, by 0.06, which can leave its site in several directions. A metal's expansion is an estimate, corrected by the finer mesh's stress and a guessed stiffness, and can differ by 0.05 Å from its relaxed structure's.", "segregation_energy_on_the_site_nearest_the_fault's_middle_eV": {"r2SCAN": -0.222, "PBEsol": -0.25, "RPBE": -0.209}, "agreement": "The methods agree on the sign. They span 0.041, or 18% of their mean size.", "sites": [{"height_ang": -1.28, "segregation_energy_eV": {"r2SCAN": -0.222, "PBEsol": -0.25, "RPBE": -0.209}, "r2SCAN": {"without_the_guest": {"stacking": "cubic", "neighbours_ang": "3 Hf at 3.144, 3 Hf at 3.160, 6 Hf at 3.199"}, "neighbours_ang": "3 Hf at 3.108, 3 Hf at 3.120, 6 Hf at 3.167", "move_off_the_site_ang": 0.03, "segregation_on_the_coarser_mesh_eV": -0.203}}, {"height_ang": -3.83, "segregation_energy_eV": {"r2SCAN": -0.192, "PBEsol": -0.163, "RPBE": -0.16}, "r2SCAN": {"without_the_guest": {"stacking": "hexagonal", "neighbours_ang": "3 Hf at 3.137, 3 Hf at 3.144, 6 Hf at 3.199"}, "neighbours_ang": "3 Hf at 3.082, 3 Hf at 3.104, 6 Hf at 3.171", "move_off_the_site_ang": 0.02, "segregation_on_the_coarser_mesh_eV": -0.176}}, {"height_ang": -8.88, "segregation_energy_eV": {"r2SCAN": 0.019}, "r2SCAN": {"without_the_guest": {"stacking": "hexagonal", "neighbours_ang": "3 Hf at 3.123, 3 Hf at 3.130, 6 Hf at 3.199"}, "neighbours_ang": "3 Hf at 3.076, 3 Hf at 3.083, 6 Hf at 3.152", "move_off_the_site_ang": 0.0, "segregation_on_the_coarser_mesh_eV": 0.019}}, {"height_ang": -11.41, "role": "the reference", "stands_at_eV": 0.0, "r2SCAN": {"without_the_guest": {"stacking": "hexagonal", "neighbours_ang": "3 Hf at 3.125, 3 Hf at 3.130, 6 Hf at 3.199"}, "neighbours_ang": "6 Hf at 3.080, 6 Hf at 3.150", "move_off_the_site_ang": 0.0}}], "change_in_the_fault's_energy_for_each_percent_of_those_sites_mJ_per_m2": {"about": "It's an estimate for dilute guests spread at random, with no segregation. One part sums the energies on the 4 atomic planes of Hf nearest the fault, and is uncertain by about 1.4, from the reference alone. The other is from the fault's own stress, as each per cent changes the lattice by −0.107%, taken as alike along all axes.", "r2SCAN": -16.0, "its_parts": {"from_the_sites": -15.0, "from_the_lattice": -1.1}}, "relaxation_volume_at_the_reference_from_the_cell's_pressure_r2SCAN_ang3": -7.2, "clean_fault_r2SCAN": {"energy_mJ_per_m2": 346, "expansion_along_the_normal_ang": 0.1, "volume_for_each_site_ang3": 22.45}, "perfect_crystal_r2SCAN": {"space_group": "P6_3/mmc (194)", "unstrained_cell_to_which_the_indices_refer": {"a_ang": 3.198, "b_ang": 3.198, "c_ang": 5.047, "alpha": 90.0, "beta": 90.0, "gamma": 120.0}, "bulk_modulus_at_fixed_shape_and_sites_GPa": 110}, "structures_r2SCAN": {"about": "The atoms are those nearest the guest, in Å from it, with z along the fault's normal.", "cell_ang": [[9.596, -5.54, 0.0], [0.0, 11.08, 0.0], [-1.599, -0.923, 25.337]], "at_a_height_of_-1.28_ang": ["Al 0.000 0.000 0.000", "Hf 0.001 -1.829 2.512", "Hf -1.584 0.915 2.512", "Hf 1.586 0.916 2.512", "Hf -1.563 -0.902 -2.546", "Hf 1.563 -0.902 -2.545", "Hf 0.000 1.804 -2.545", "Hf 1.586 2.738 -0.032", "Hf 3.164 0.005 -0.032", "Hf -1.578 -2.745 -0.033", "Hf -3.166 0.006 -0.033", "Hf 1.577 -2.748 -0.033", "Hf -1.591 2.740 -0.033", "Hf -3.234 -1.867 2.564", "Hf 3.236 -1.867 2.564", "Hf 0.001 3.735 2.564", "Hf 0.000 -3.732 -2.593", "Hf -3.232 1.866 -2.593", "Hf 3.233 1.867 -2.593", "Hf -0.001 0.000 -5.059", "Hf -1.595 -0.921 5.061", "Hf 1.593 -0.921 5.061", "Hf -0.001 1.840 5.061", "Hf -1.604 -4.595 2.529", "Hf -4.781 0.909 2.529", "Hf 1.606 -4.595 2.528", "Hf -3.176 3.688 2.528", "Hf 3.190 -3.681 -2.562", "Hf 4.784 -0.922 -2.562", "Hf -1.593 4.604 -2.562"], "at_the_reference": ["Al 0.000 0.000 0.000", "Hf -1.565 -0.904 -2.493", "Hf 1.565 -0.904 -2.493", "Hf 0.000 1.807 -2.493", "Hf 1.567 -0.905 2.494", "Hf 0.000 1.809 2.494", "Hf -1.567 -0.905 2.494", "Hf 1.599 2.713 -0.004", "Hf 3.149 0.028 -0.004", "Hf -1.551 -2.743 -0.004", "Hf 1.549 -2.744 -0.004", "Hf -3.151 0.028 -0.004", "Hf -1.602 2.714 -0.004", "Hf 0.000 -3.725 -2.534", "Hf -3.226 1.863 -2.534", "Hf 3.227 1.863 2.534", "Hf 3.227 1.863 -2.534", "Hf 0.000 -3.725 2.534", "Hf -3.226 1.863 2.534", "Hf -0.001 -0.001 5.001", "Hf -0.001 -0.001 -5.011", "Hf 3.175 -3.680 -2.515", "Hf 4.775 -0.910 -2.514", "Hf -1.599 4.590 -2.515", "Hf 1.599 4.590 -2.514", "Hf -4.775 -0.911 2.515", "Hf -3.176 -3.680 2.515", "Hf 3.177 -3.680 2.515", "Hf -1.599 4.591 2.515", "Hf -0.002 5.518 -0.005"]}, "run_times": ["r²SCAN relaxation of the perfect crystal, in the DFT code (2 atoms): 20 s on 8 vCPUs (AMD EPYC).", "r²SCAN relaxation of a fault, with single points of it and of the perfect crystal, in the DFT code (10 atoms): 717 s on 16 vCPUs (Intel Xeon).", "a search of a guest's sites and forms on the learned potential PET-MAD (120 atoms): 29 s on 16 vCPUs (Intel Xeon).", "r²SCAN runs of the wide cell without a guest, in the DFT code, 2 runs (120 atoms): 288 to 1,050 s each on 16 vCPUs (AMD EPYC 9755, Intel Xeon).", "r²SCAN relaxation and single point of a guest at one site, in the DFT code, 4 runs (120 atoms): 2,332 to 5,523 s each on 16 vCPUs (Intel Xeon).", "PBEsol search for the perfect crystal's volume, in the DFT code (2 atoms): 12 s on 8 vCPUs (Intel Xeon).", "PBEsol single points on r²SCAN's structures, in the DFT code, 3 runs (120 atoms): 1,513 to 1,640 s each on 16 vCPUs (AMD EPYC 9755, Intel Xeon).", "RPBE search for the perfect crystal's volume, in the DFT code (2 atoms): 15 s on 8 vCPUs (Intel Xeon).", "RPBE single points on r²SCAN's structures, in the DFT code, 3 runs (120 atoms): 1,580 to 2,196 s each on 16 vCPUs (AMD EPYC 9755, Intel Xeon, Intel Xeon Platinum 8488C)."]}